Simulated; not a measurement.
{"formula": "InTe2", "space_group": "C2/m", "property": "plasma frequency and Fermi velocity", "method": {"name": "r²SCAN+rVV10", "program": "The DFT code and BoltzTraP2 26.3.1", "known_error": "In our tests on 28 metals, its plasma frequencies missed the measured ones by 13% in the median and were mostly too high, most of all in the magnets Fe and FeSn, at 1.7 and 2.6 times the measured."}, "notes": ["The sums over the Fermi surface are at 300 K, without spin–orbit coupling. The plasma frequency is Drude's, unscreened. All electrons are taken to have one mean free path λ, which isn't calculated. Correlations that make electrons heavier are left out."], "caution": "Some of these results are doubtful; see the notes after them.", "structure": {"cell": {"a": 7.838, "b": 4.217, "c": 11.866, "beta": 94.67}, "sites": [["In", "4i", 0.0116, 0, 0.2472], ["Te", "4i", 0.3199, 0, 0.874], ["Te", "4i", 0.3913, 0, 0.4034]], "relaxed_in": "r²SCAN+rVV10", "starting_structure": "a calculated one from the Alexandria database"}, "values": {"plasma_frequency_eV": 0.51, "rms_fermi_velocity_1e5_m_per_s": 2.46, "resistivity_times_mean_free_path_1e-16_ohm_m2": 529, "lowest_plasma_frequency_eV": 0.27, "highest_plasma_frequency_eV": 0.64, "resistivity_times_mean_free_path_along_best_axis_1e-16_ohm_m2": 359, "resistivity_times_mean_free_path_along_worst_axis_1e-16_ohm_m2": null}, "ground_state": {"method": "r²SCAN+rVV10", "program": "dft", "energy_above_hull_meV_per_atom": 81, "magnetic_order": "none"}, "notes_on_the_results": {"notes": ["The plasma frequency is 0.64 eV along b, 0.54 at 12° from c and 0.27 at 12° from the normal to the bc plane, with a root mean square of 0.51. On their own k-mesh, these sums have 0.053 states per eV and atom at the Fermi level.", "The resistivity times λ is 359 × 10⁻¹⁶ Ω m² along b, 457 at 14° from c and 1400 at 14° from the normal to the bc plane, with a harmonic mean of 529. A product of over 999 isn't given as a value, since it is only rough, and the k-mesh's noise can make it far too low.", "These figures aren't quite converged: between the two densest k-meshes that were used, the lowest, the middle and the highest plasma frequency differ by 0.00, 0.02 and 0.02 eV, and their root mean square by 3%.", "A check of the slopes at some points suggests that the interpolation makes the plasma frequency about 4% too low.", "In this method it has few carriers, whose number rests on a slight overlap of the bands, so these figures are only rough.", "The remaining notes are on the crystal's structure and ground state.", "The ground state's bands, in r²SCAN+rVV10, touch or overlap only slightly, and that functional can close a real gap."]}, "run_times": {"this_property": ["r²SCAN+rVV10 single point with band energies, 17 runs (6 atoms, 240 k-points): from 9 s (bands at 112 k-points) to 52 s (bands at 2,350 k-points) on 16 vCPUs (AMD EPYC), summing to 9.1 min.", "BoltzTraP2, band interpolation and Boltzmann transport, 4 runs (6 atoms, 2 bands): from 2 s (112 irreducible k-points) to 26 s (2,350 irreducible k-points) on 4 vCPUs (AMD EPYC), summing to 34 s.", "BoltzTraP2, band interpolation and Boltzmann transport, 2 runs (6 atoms, 2 bands): 72 s (5,968 irreducible k-points) and 14 min (16,616 irreducible k-points) on 32 vCPUs.", "Together these used 10 vCPU-hours."]}}